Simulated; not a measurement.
{"formula": "Sc2Se2S", "space_group": "C2/m", "property": "self-trapping of a carrier as a small polaron", "of": {"carrier": "electron"}, "method": {"name": "r²SCAN supercell at one k-point, searched from several distortions in PBEsol, with the carrier's self-interaction avoided by taking its energy from an orbital of the distorted, neutral cell and its forces from a run with a twentieth of it", "program": "VASP 6.6.1, with our DFT code for the permittivities", "known_error": "In 34 cases in oxides and halides, of which only three were free holes, it agreed with measurement on whether a carrier traps itself."}, "notes": ["A starting distortion around a single atom was calculated for Sc, and for no other element.", "Only a few of the crystal's bonds and sites were distorted, so a trap elsewhere isn't ruled out."], "values": {"trapping_energy_eV": 0.0}, "structure": {"cell": {"a": 6.524, "b": 11.458, "c": 6.487, "beta": 107.19}, "sites": [["Sc", "2a", 0, 0, 0], ["Sc", "2d", 0, 0.5, 0.5], ["Sc", "4g", 0, 0.3376, 0], ["Se", "8j", 0.2422, 0.164, 0.252], ["S", "4i", 0.2746, 0, 0.7685]], "relaxed_in": "r²SCAN", "starting_structure": "a calculated one, made by putting other elements into a structure from the Materials Project or the Crystallography Open Database and relaxing it with the learned potential PET-OMat"}, "ground_state": {"method": "r²SCAN", "program": "our DFT code", "energy_above_hull_meV_per_atom": 8, "magnetic_order": "none"}, "notes_on_the_results": {"notes": ["The supercell has 50 atoms, and its images lie 10.5 Å apart. In that cell, at one mean-value k-point, away from Γ, VASP relaxed four starting distortions with PBEsol, in which none bound the electron, and then the likeliest of them with r²SCAN. In r²SCAN, at that k-point, the undistorted cell's lowest empty orbital is 90% on Sc and 8% on Se, counting only what lies within spheres about the atoms, which would miss much of it if it is s-like.", "No self-trapped electron was found. From the likeliest starting structure it spread too far to count as localised in both functionals, even when the forces that it exerts on the atoms were artificially increased. So the trapping energy is given as 0. A large polaron, wider than the cell, isn't ruled out.", "The remaining notes are on the crystal's structure and ground state.", "At its size, the gap in r²SCAN is typically 20 to 40% too narrow, by our tests, and can be under half the real one."]}, "run_times": {"this_property": ["Our DFT code, r²SCAN single point (10 atoms, 36 k-points): 5 s on 4 vCPUs (AMD EPYC 9R45).", "Our DFT code, r²SCAN DFPT Γ-point phonons, permittivity and Born charges with their ground state (10 atoms, 80 k-points, further k-points of its own for the field's response): 3.5 min on 4 vCPUs (Intel Xeon Gold 6455B).", "pydefect, finite-size charge corrections: 4 s on 4 vCPUs (AMD EPYC)."]}}